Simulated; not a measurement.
{"formula": "V4WMo4", "space_group": "I4/mmm", "property": "Bader charges", "method": {"name": "r²SCAN, with Bader's analysis of the density", "program": "our DFT code", "known_error": "In our tests on over 100 crystals, our DFT code's and VASP's mean charges of an element differed by 0.01 e in the median, and by about 0.3 e at most, in perchlorates, where our DFT code's match a calculation with all the electrons."}, "notes": ["A Bader charge is not an oxidation state: in a salt it's usually smaller, and in an alloy it also counts how the atoms share the space.", "Our own script averages the atoms' charges, and gives any maximum of the density on a bond between two like atoms of a non-metal or metalloid to those atoms.", "Electrons between the atoms, as in an electride, count as an atom's unless the density has a maximum there.", "The values leave out spin–orbit coupling."], "values": {"mean_charges_e": {"V": 0.6, "W": -0.83, "Mo": -0.39}, "mean_basin_volumes_Å3": {"V": 11.0, "W": 19.0, "Mo": 16.8}}, "structure": {"cell": {"a": 9.211, "c": 3.073}, "sites": [["V", "8h", 0.3337, 0.3337, 0], ["W", "2a", 0, 0, 0], ["Mo", "8i", 0.3301, 0, 0]], "relaxed_in": "r²SCAN", "starting_structure": "a calculated one from the Alexandria database"}, "ground_state": {"method": "r²SCAN", "program": "our DFT code", "energy_above_hull_meV_per_atom": 14, "magnetic_order": "none"}, "run_times": {"this_property": ["Our DFT code, r²SCAN single point with Bader charges (9 atoms, 768 k-points): 35 s on 4 vCPUs (AMD EPYC)."]}}